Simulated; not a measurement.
{"material": "ZrO2 with Al on 6.25% of the cation sites and W on 3.12% of the cation sites, stress-free", "series": ["Fluorite oxides with 2 Al on cation sites and 1 W on cation sites, in a cell of 32 formula units, stress-free: the host changes", "ZrO2 with 2 X on cation sites and 1 W on cation sites, in a cell of 32 formula units, stress-free: the element X changes", "ZrO2 with 2n Al on cation sites and n W on cation sites, in a cell of 32 formula units, stress-free: the number n changes"], "method": "Plane-wave PAW DFT in our DFT code, with static nuclei, in a neutral periodic cell of 32 formula units, Zr29Al2WO64. Structures were searched with the learned potential PET-MAD, which also proposed the steps, and relaxed on r²SCAN+rVV10's forces at the k-point (¼, ¼, ¼). Values in r²SCAN, PBEsol and LDA are each relaxed again in that functional, on its own lattice, and HSE06's are single points on the r²SCAN+rVV10 structures. Energies, gaps and charges are taken on four k-points that include Γ, after a search for lower electronic states, which also tries spin in the main method, and in the others if the gap is narrow. A gap is between the last filled and the first empty level there, a defect's included. The smooth cutoff is centred at 570 eV, or 510 eV in HSE06. The cell's edges are free and its angles held, but for the monoclinic phase's own. The polar phase's long axis is a, its polar and spacer layers alternate along b, and its polar axis is c. Space groups are those of the pure oxides. Each phase was tested for a plateau by relaxing its atoms further, towards 0.001 eV/Å, and then its cell if they moved, and any fall of over 0.5 meV per formula unit was kept. The cations are in one fixed quasi-random arrangement. Coordinations are Hoppe's effective ones, with their weighted bond lengths. The search for the tetragonal phase leans against forms in which Hf and Zr lose their eighth bond, and of two searches for a sevenfold phase, one that keeps it whole is preferred to one that half collapses. Two cells' levels are lined up by the mean electrostatic potential at their O atoms. There is no vibrational, surface or interface energy.", "known_errors": ["The checks against measurements give mean differences, for r²SCAN+rVV10 unless another method is named. Our marks were set beforehand. A value's is in brackets, and changes between compositions or stresses have to be within 50% of their size, with 80% going the right way.", "The polar phase's lattice constants, against measured ones of HfO2 with Ce, Y or Zr and of ZrO2: 0.6% off on 16 values (mark 1%). This met our marks.", "The HSE06 gap, against a film of Hf0.5Zr0.5O2: 6% too high on 1 value (mark 10%). This met our marks.", "The tetragonal phase's energy over the monoclinic's at 0 K, against the heats of that change in hot HfO2 and ZrO2: 28% too high on 2 values (mark 30%); the change is 98% off. This missed our marks.", "Whether the dopants with which one lab found a high remanent polarisation (Y, La, Sr, Ba, Nd, Sm and Er) favour polar over monoclinic HfO2, at 6.25%, more than those with a low one (Al, Ga, In, Mg, Co and Ni): 42 of 42 pairs go the right way. This met our marks. The order within either group wasn't tested.", "Which way HfO2's phases move with more Y, Sr, Ba, Mg or Ce, against experiment: 5 of 6 go the right way. This met our marks. The wrong one is Mg's.", "Other dopants weren't checked, nor the effects of vacancies or strain.", "VASP's r²SCAN+rVV10 differs by 6% on 23 energies (of 36 meV per formula unit on average).", "In undoped crystals, on 33 energies (of 47 meV per formula unit on average), the differences from the RPA are 6% for r²SCAN+rVV10, 33% for r²SCAN, 13% for PBEsol, 35% for LDA and 50% for HSE06.", "A doped cell's stress-free phases are searched twice, the second time harder. So a lower form may remain.", "Another quasi-random arrangement of the dopants changed 84 energies between phases by 24% on average, and 28 meV per formula unit at most."], "doubts": ["Some of these results are doubtful; see the notes after them."], "energy_over_the_polar_phase_meV_per_formula_unit": {"monoclinic (P2₁/c)": {"r²SCAN+rVV10": -27.8, "r²SCAN": -40.3, "PBEsol": -46.5, "LDA": -34.4, "HSE06": -53.2, "methods_agree_on_the_sign": "yes"}, "antipolar orthorhombic (Pbca)": {"r²SCAN+rVV10": 5.6, "r²SCAN": 15.4, "PBEsol": 4.7, "LDA": 0.1, "HSE06": 19.5, "methods_agree_on_the_sign": "too close to tell"}, "tetragonal (P4₂/nmc)": {"r²SCAN+rVV10": -13.9, "r²SCAN": -12.7, "PBEsol": -8.9, "LDA": -13.9, "HSE06": -11.5, "methods_agree_on_the_sign": "yes"}}, "lowest_of_these": {"r²SCAN+rVV10": "monoclinic", "r²SCAN": "monoclinic", "PBEsol": "monoclinic", "LDA": "monoclinic", "HSE06": "monoclinic"}, "r²SCAN+rVV10_over_the_polar_phase_in_two_other_quasi_random_arrangements_searched_once_meV_per_formula_unit": [{"monoclinic": -41.4, "antipolar": -5.4, "tetragonal": -16.6}, {"monoclinic": -23.3, "antipolar": 20.7, "tetragonal": -7.5}], "changes": {"from": "ZrO2, stress-free", "the monoclinic (P2₁/c) phase's energy over the polar phase's, in meV per formula unit": {"r²SCAN+rVV10": 6.4, "r²SCAN": 10.1, "PBEsol": 6.2, "LDA": 5.1, "HSE06": 9.5, "methods_agree_on_the_sign": "yes"}, "the antipolar orthorhombic (Pbca) phase's energy over the polar phase's, in meV per formula unit": {"r²SCAN+rVV10": 19.4, "r²SCAN": 25.4, "PBEsol": 15.9, "LDA": 13.3, "HSE06": 26.9, "methods_agree_on_the_sign": "yes"}, "the tetragonal (P4₂/nmc) phase's energy over the polar phase's, in meV per formula unit": {"r²SCAN+rVV10": -40.7, "r²SCAN": -43.1, "PBEsol": -34.9, "LDA": -24.0, "HSE06": -43.2, "methods_agree_on_the_sign": "yes"}, "the polar phase's gap, in eV": {"r²SCAN+rVV10": -1.33, "r²SCAN": -1.27, "PBEsol": -1.19, "LDA": -1.28, "HSE06": -1.4, "methods_agree_on_the_sign": "yes"}, "the polar phase's last filled and first empty levels, in eV": {"HSE06": [0.08, -1.32]}}, "phases": {"polar orthorhombic (Pca2₁)": {"search": "PET-MAD relaxed 51 starts, of which 50 kept this phase, and r²SCAN+rVV10 refined 2.", "r²SCAN+rVV10": {"a_b_c_A": [5.297, 5.031, 5.068], "volume_per_cation_site_A3": 33.76, "by_element": {"Al": {"coordination": 5.4, "bond_A": 1.946, "bader_charge_e": 2.6}, "Zr": {"coordination": 6.4, "bond_A": 2.133, "bader_charge_e": 2.69}, "W": {"coordination": 5.4, "bond_A": 1.896, "bader_charge_e": 3.14}, "O": {"coordination": 3.1, "bond_A": 2.106, "bader_charge_e": -1.35}}, "mean_anion_shifts_from_fluorite_A": {"tetragonal_along_a": 0.388, "polar_along_c": 0.222, "antipolar_along_c": 0.255}, "rms_shift_from_the_pure_phase_A": 0.17}, "r²SCAN": {"a_b_c_A": [5.32, 5.041, 5.081]}, "PBEsol": {"a_b_c_A": [5.279, 5.021, 5.056]}, "LDA": {"a_b_c_A": [5.21, 4.982, 5.01]}, "gap_eV": {"r²SCAN+rVV10": 3.07, "r²SCAN": 3.13, "PBEsol": 2.68, "LDA": 2.62, "HSE06": 4.12}}, "monoclinic (P2₁/c)": {"search": "PET-MAD relaxed 51 starts, of which 51 kept this phase, and r²SCAN+rVV10 refined 2.", "r²SCAN+rVV10": {"a_b_c_A": [5.326, 5.112, 5.16], "angles_deg": [90.0, 90.0, 98.9], "volume_per_cation_site_A3": 34.7, "by_element": {"Al": {"coordination": 5.3, "bond_A": 1.939, "bader_charge_e": 2.6}, "Zr": {"coordination": 6.6, "bond_A": 2.133, "bader_charge_e": 2.68}, "W": {"coordination": 5.9, "bond_A": 1.946, "bader_charge_e": 3.13}, "O": {"coordination": 3.3, "bond_A": 2.113, "bader_charge_e": -1.34}}}, "r²SCAN": {"a_b_c_A": [5.352, 5.129, 5.16], "angles_deg": [90.0, 90.0, 99.0]}, "PBEsol": {"a_b_c_A": [5.305, 5.103, 5.158], "angles_deg": [90.0, 90.0, 99.2]}, "LDA": {"a_b_c_A": [5.248, 5.06, 5.13], "angles_deg": [90.0, 90.0, 99.2]}, "gap_eV": {"r²SCAN+rVV10": 2.89, "r²SCAN": 2.95, "PBEsol": 2.51, "LDA": 2.48, "HSE06": 3.92}, "last_filled_and_first_empty_levels'_shifts_from_the_polar_phase_eV": {"HSE06": [0.06, -0.14]}}, "antipolar orthorhombic (Pbca)": {"search": "PET-MAD relaxed 51 starts, of which 51 kept this phase, and r²SCAN+rVV10 refined 2.", "r²SCAN+rVV10": {"a_b_c_A": [5.227, 5.001, 5.064], "volume_per_cation_site_A3": 33.1, "by_element": {"Al": {"coordination": 5.3, "bond_A": 1.96, "bader_charge_e": 2.59}, "Zr": {"coordination": 6.8, "bond_A": 2.145, "bader_charge_e": 2.69}, "W": {"coordination": 6.4, "bond_A": 1.969, "bader_charge_e": 3.13}, "O": {"coordination": 3.3, "bond_A": 2.121, "bader_charge_e": -1.35}}}, "r²SCAN": {"a_b_c_A": [5.237, 5.014, 5.079]}, "PBEsol": {"a_b_c_A": [5.218, 4.992, 5.052]}, "LDA": {"a_b_c_A": [5.18, 4.957, 5.01]}, "gap_eV": {"r²SCAN+rVV10": 3.04, "r²SCAN": 3.05, "PBEsol": 2.68, "LDA": 2.67, "HSE06": 4.11}, "last_filled_and_first_empty_levels'_shifts_from_the_polar_phase_eV": {"HSE06": [-0.07, -0.08]}}, "tetragonal (P4₂/nmc)": {"search": "PET-MAD relaxed 67 starts, of which 67 kept this phase, and r²SCAN+rVV10 refined 4.", "r²SCAN+rVV10": {"a_b_c_A": [5.244, 5.063, 5.07], "volume_per_cation_site_A3": 33.65, "by_element": {"Al": {"coordination": 4.0, "bond_A": 1.81, "bader_charge_e": 2.58}, "Zr": {"coordination": 6.3, "bond_A": 2.136, "bader_charge_e": 2.69}, "W": {"coordination": 5.3, "bond_A": 1.888, "bader_charge_e": 3.15}, "O": {"coordination": 3.0, "bond_A": 2.094, "bader_charge_e": -1.35}}, "rms_shift_from_the_pure_phase_A": 0.25, "share_of_Hf_and_Zr_with_eight_bonds_of_those_that_vacancies_allow": 0.66}, "r²SCAN": {"a_b_c_A": [5.271, 5.075, 5.081]}, "PBEsol": {"a_b_c_A": [5.226, 5.054, 5.06]}, "LDA": {"a_b_c_A": [5.153, 5.015, 5.023]}, "gap_eV": {"r²SCAN+rVV10": 3.37, "r²SCAN": 3.4, "PBEsol": 3.0, "LDA": 2.92, "HSE06": 4.44}, "last_filled_and_first_empty_levels'_shifts_from_the_polar_phase_eV": {"HSE06": [-0.1, 0.22]}}, "non-polar orthorhombic (Pbcn)": {"search": "PET-MAD relaxed 51 starts, of which 50 kept this phase, and r²SCAN+rVV10 refined 2.", "not_found": "In r²SCAN+rVV10 it relaxed to a structure nearer to the tetragonal phase. It ended 0.25 Å rms from the pure tetragonal phase, with 0 atoms over 0.7 Å from its sites, and 12% of the way to the polar phase. That end lies at -13.9 meV per formula unit from the polar phase."}}, "r²SCAN+rVV10_structure_of_the_polar_phase": {"cell_A": [[10.593, 0.0, 0.0], [0.0, 10.061, 0.0], [0.0, 0.0, 10.136]], "fractional_positions": {"Al": "0.0285 0.9949 0.0073; 0.5314 0.4951 0.5108", "Zr": "0.0175 0.0116 0.4976; 0.9825 0.2325 0.2406; 0.9853 0.2363 0.7543; 0.0134 0.5120 0.9985; 0.9994 0.5057 0.5084; 0.9839 0.7533 0.2536; 0.9864 0.7526 0.7580; 0.2381 0.0119 0.2465; 0.2332 0.0017 0.7543; 0.2607 0.2425 0.9950; 0.2705 0.2413 0.5043; 0.2333 0.5070 0.7444; 0.2745 0.7443 0.9924; 0.2607 0.7387 0.4951; 0.5067 0.0082 0.0027; 0.5140 0.0053 0.4965; 0.4926 0.2541 0.2622; 0.4854 0.2460 0.7490; 0.5195 0.5117 0.9916; 0.4897 0.7403 0.2477; 0.4845 0.7326 0.7322; 0.7357 0.0096 0.2415; 0.7300 0.0097 0.7519; 0.7630 0.2425 0.9981; 0.7672 0.2413 0.4973; 0.7315 0.5070 0.2550; 0.7376 0.5098 0.7479; 0.7687 0.7505 0.9999; 0.7595 0.7476 0.5052", "W": "0.2150 0.5024 0.2598", "O": "0.1427 0.1516 0.1309; 0.1161 0.1479 0.3782; 0.1398 0.1417 0.6304; 0.0982 0.1292 0.8859; 0.0676 0.4119 0.1826; 0.1803 0.4119 0.4178; 0.0695 0.4033 0.6718; 0.1782 0.4067 0.9223; 0.1539 0.6327 0.1338; 0.0963 0.6323 0.3757; 0.1360 0.6412 0.6243; 0.1157 0.6454 0.8790; 0.0708 0.9104 0.1664; 0.1768 0.9015 0.4124; 0.0711 0.9061 0.6683; 0.1756 0.9050 0.9260; 0.3896 0.1311 0.1286; 0.3654 0.1125 0.3766; 0.3877 0.1059 0.6255; 0.3542 0.1109 0.8764; 0.3126 0.3763 0.1835; 0.4325 0.3561 0.4340; 0.3160 0.3398 0.6792; 0.4278 0.3468 0.9269; 0.4060 0.6283 0.1029; 0.3300 0.6184 0.3356; 0.3937 0.5990 0.5934; 0.3662 0.6075 0.8581; 0.3272 0.8597 0.1582; 0.4254 0.8425 0.4199; 0.3164 0.8369 0.6681; 0.4276 0.8502 0.9061; 0.6391 0.1443 0.1248; 0.6155 0.1410 0.3741; 0.6365 0.1433 0.6243; 0.6005 0.1405 0.8765; 0.5686 0.4079 0.1677; 0.6741 0.4013 0.4262; 0.5680 0.4092 0.6730; 0.6827 0.4075 0.9185; 0.6478 0.6438 0.1265; 0.5872 0.6209 0.3766; 0.6372 0.6343 0.6185; 0.6159 0.6493 0.8697; 0.5699 0.9082 0.1724; 0.6767 0.9027 0.4154; 0.5706 0.8998 0.6642; 0.6780 0.9127 0.9292; 0.8979 0.1000 0.1045; 0.8662 0.1068 0.3656; 0.8886 0.1080 0.6184; 0.8439 0.1297 0.8573; 0.8199 0.3405 0.1758; 0.9302 0.3440 0.4176; 0.8246 0.3512 0.6643; 0.9317 0.3499 0.9253; 0.8971 0.6126 0.1301; 0.8489 0.6124 0.3816; 0.8871 0.6151 0.6321; 0.8658 0.6143 0.8793; 0.8191 0.8429 0.1787; 0.9288 0.8463 0.4280; 0.8176 0.8452 0.6793; 0.9324 0.8628 0.9277"}}, "notes_on_the_results": {"doubts": ["The cell that is listed as tetragonal is so only on average. It has distorted with the cell's own period, and only 66% of the Hf and Zr that could have eight bonds keep them. An undistorted tetragonal phase would lie higher."]}, "run_times": ["one phase's search with PET-MAD, and its r²SCAN+rVV10 relaxations in our DFT code, 20 runs (96 atoms): 154 to 518 s each on 8 vCPUs (AMD EPYC, AMD EPYC 9755, Intel Xeon).", "tighter r²SCAN+rVV10 relaxations of the phases in our DFT code, 12 runs (96 atoms): 45 to 81 s each on 8 vCPUs (AMD EPYC 9755, Intel Xeon 6975P-C).", "r²SCAN+rVV10 single points in our DFT code, with a search for lower electronic states and Bader charges (96 atoms): 1,611 s on 8 vCPUs (AMD EPYC 9755).", "the phases, bands and saddle relaxed again in r²SCAN, in our DFT code, with steps from PET-MAD (96 atoms): 1,980 s on 8 vCPUs (AMD EPYC 9755).", "tighter r²SCAN relaxations of the phases in our DFT code (96 atoms): 274 s on 8 vCPUs (AMD EPYC 9755).", "r²SCAN single points in our DFT code, with a search for lower electronic states (96 atoms): 629 s on 8 vCPUs (AMD EPYC 9755).", "the phases, bands and saddle relaxed again in PBEsol, in our DFT code, with steps from PET-MAD (96 atoms): 1,145 s on 8 vCPUs (AMD EPYC 9755).", "tighter PBEsol relaxations of the phases in our DFT code (96 atoms): 174 s on 8 vCPUs (AMD EPYC 9755).", "PBEsol single points in our DFT code, with a search for lower electronic states (96 atoms): 165 s on 8 vCPUs (AMD EPYC 9755).", "the phases, bands and saddle relaxed again in LDA, in our DFT code, with steps from PET-MAD (96 atoms): 1,545 s on 8 vCPUs (AMD EPYC 9755).", "tighter LDA relaxations of the phases in our DFT code (96 atoms): 155 s on 8 vCPUs (AMD EPYC 9755).", "LDA single points in our DFT code, with a search for lower electronic states (96 atoms): 211 s on 8 vCPUs (AMD EPYC 9755).", "HSE06 single points in our DFT code, with a search for lower electronic states, 2 runs (96 atoms): 12 to 56 s each on one H100.", "r²SCAN+rVV10 single points in our DFT code, with a search for lower electronic states, 2 runs (96 atoms): 170 to 171 s each on 8 vCPUs (AMD EPYC 9755)."]}